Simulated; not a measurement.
{"formula": "Sr4CuAu3", "space_group": "Pmm2", "property": "plasma frequency and Fermi velocity", "method": {"name": "r²SCAN", "program": "The DFT code and BoltzTraP2 26.3.1", "known_error": "In our tests on 28 metals, its plasma frequencies missed the measured ones by 13% in the median and were mostly too high, most of all in the magnets Fe and FeSn, at 1.7 and 2.6 times the measured."}, "notes": ["BoltzTraP2 interpolated the bands from 408 irreducible k-points. The sums over the Fermi surface are at 300 K, without spin–orbit coupling. The plasma frequency is Drude's, unscreened. All electrons are taken to have one mean free path λ, which isn't calculated. Correlations that make electrons heavier are left out."], "structure": {"cell": {"a": 4.375, "b": 4.618, "c": 11.569}, "sites": [["Sr", "1a", 0, 0, 0], ["Sr", "1b", 0, 0.5, 0.2792], ["Sr", "1c", 0.5, 0, 0.4993], ["Sr", "1d", 0.5, 0.5, 0.7777], ["Cu", "1a", 0, 0, 0.6962], ["Au", "1b", 0, 0.5, 0.5767], ["Au", "1c", 0.5, 0, 0.2168], ["Au", "1d", 0.5, 0.5, 0.0604]], "relaxed_in": "r²SCAN", "starting_structure": "a calculated one from the Alexandria database"}, "values": {"plasma_frequency_eV": 3.97, "rms_fermi_velocity_1e5_m_per_s": 5.39, "resistivity_times_mean_free_path_1e-16_ohm_m2": 19.2, "lowest_plasma_frequency_eV": 3.11, "highest_plasma_frequency_eV": 4.73, "resistivity_times_mean_free_path_along_best_axis_1e-16_ohm_m2": 14.6, "resistivity_times_mean_free_path_along_worst_axis_1e-16_ohm_m2": 30.6}, "ground_state": {"method": "r²SCAN", "program": "dft", "energy_above_hull_meV_per_atom": 16, "magnetic_order": "none"}, "notes_on_the_results": {"notes": ["The plasma frequency is 4.73 eV along b, 3.90 along a and 3.11 along c, with a root mean square of 3.97. On their own k-mesh, these sums have 0.61 states per eV and atom at the Fermi level.", "The resistivity times λ is 14.6 × 10⁻¹⁶ Ω m² along b, 18.3 along a and 30.6 along c, with a harmonic mean of 19.2."]}, "run_times": {"this_property": ["r²SCAN single point with band energies (8 atoms, 196 k-points, bands at 72 k-points): 36 s on 4 vCPUs (AMD EPYC).", "r²SCAN single point with band energies, 4 runs (8 atoms, 196 k-points): from 12 s (bands at 168 k-points) to 22 s (bands at 408 k-points) on 16 vCPUs (AMD EPYC), summing to 77 s.", "BoltzTraP2, band interpolation and Boltzmann transport, 3 runs (8 atoms, 5 bands): from 6 s (408 irreducible k-points) to 7 s (168 irreducible k-points) on 4 vCPUs (AMD EPYC), summing to 20 s.", "Together these used 24 vCPU-minutes."]}}